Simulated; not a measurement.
{"material": "amorphous Ga₃₆In₃₂Zn₃₂ oxide", "nominal_atomic_percent": {"Ga": 15.38, "In": 13.68, "O": 57.26, "Zn": 13.68}, "how_its_cells_were_made": "The learned potential PET-MAD-S 1.6 cooled 6 melts of about 102 atoms (starting temperature 3100 to 3600 K) at 69 to 79 K/ps, with its pressure corrected to DFT's, to 45% of their starting temperature, and then to 300 K in a few ps. VASP, in r²SCAN+rVV10 without spin, then relaxed each glass's atoms and volume at 0 K. Springs kept the hot anions from pairing. So fast a quench leaves more disorder than a real glass has, and the composition may really crystallise or unmix.", "cell": "Number 1 of 6. One cell's values scatter about the glass's.", "atoms_in_the_cell": {"Ga": 16, "In": 14, "O": 59, "Zn": 14}, "structure": {"method": "A learned potential's quench, last relaxed in r²SCAN+rVV10 by our DFT code.", "cubic_cell_side_angstrom": 10.971, "positions_angstrom": {"Ga": [[6.87, 4.53, 7.59], [8.45, 9.16, 5.89], [1.21, 0.77, 9.6], [5.03, 9.18, 4.99], [8.09, 0.03, 0.69], [3.32, 2.11, 0.63], [2.29, 0.09, 4.67], [6.11, 9.58, 7.86], [2.3, 8.15, 1.06], [9.11, 10.53, 8.46], [0.32, 8.86, 10.07], [6.26, 5.15, 10.62], [4.24, 1.4, 8.55], [7.61, 8.78, 2.95], [9.14, 0.79, 3.48], [7.25, 2.82, 4.36]], "In": [[0.12, 5.56, 1.36], [6.94, 1.15, 6.5], [5.5, 0.53, 3.04], [10.9, 8.57, 3.83], [5.93, 5.89, 4.39], [9.13, 5.81, 3.95], [2.62, 6.23, 4.28], [9.3, 2.66, 9.46], [9.52, 5.93, 9.22], [7.74, 8.33, 10.24], [3.44, 5.26, 1.52], [0.59, 3.39, 4.05], [0.61, 0.22, 1.82], [0.27, 8.27, 6.82]], "O": [[6.23, 5.9, 6.55], [7.49, 7.17, 3.78], [6.59, 3.9, 0.92], [10.14, 4.57, 5.29], [9.8, 7.85, 9.97], [5.97, 9.47, 3.35], [4.48, 7.34, 4.97], [1.8, 1.08, 0.39], [8.7, 1.3, 7.9], [7.64, 1.78, 2.8], [4.52, 9.01, 6.98], [10.31, 7.03, 2.64], [8.61, 1.56, 5.15], [8.7, 4.27, 8.19], [1.31, 10.07, 3.41], [9.8, 4.29, 2.47], [5.76, 8.93, 9.6], [1.99, 4.58, 5.41], [9.6, 7.75, 5.48], [6.72, 9.97, 5.88], [1.5, 8.51, 8.6], [7.91, 8.96, 7.83], [1.33, 7.61, 5.14], [3.79, 6.5, 8.56], [7.19, 3.22, 6.35], [1.61, 4.7, 2.61], [3.58, 9.02, 0.1], [10.42, 4.58, 10.55], [1.58, 6.65, 0.05], [5.71, 0.45, 8.0], [2.92, 3.8, 0.04], [3.87, 2.82, 7.51], [8.08, 10.4, 9.95], [4.89, 6.15, 0.33], [10.95, 6.44, 7.8], [7.84, 9.05, 1.2], [7.56, 6.28, 9.97], [1.87, 4.62, 8.31], [1.56, 10.37, 6.23], [4.58, 1.47, 10.37], [9.55, 0.11, 1.74], [10.88, 1.53, 3.42], [0.29, 2.47, 6.39], [8.27, 1.98, 0.09], [10.8, 10.55, 9.42], [2.92, 7.16, 2.43], [7.39, 4.53, 3.85], [4.08, 1.91, 2.25], [4.02, 10.6, 4.46], [6.23, 0.3, 1.03], [9.94, 10.07, 6.78], [5.64, 1.9, 4.67], [8.92, 9.83, 4.0], [2.72, 0.35, 8.66], [0.34, 2.31, 9.28], [0.84, 9.26, 0.82], [2.39, 1.97, 4.67], [4.27, 4.83, 3.54], [5.79, 4.21, 9.05]], "Zn": [[3.85, 4.48, 8.59], [1.23, 3.88, 9.96], [0.05, 0.65, 6.45], [8.33, 3.36, 1.66], [3.97, 2.92, 3.99], [2.81, 9.69, 7.63], [9.34, 3.09, 6.4], [6.25, 2.16, 0.2], [2.23, 2.88, 6.54], [4.66, 6.99, 6.97], [1.81, 6.51, 8.97], [4.41, 7.57, 10.06], [5.01, 10.25, 10.94], [0.59, 5.05, 6.66]]}}, "density": {"method": "The volume that VASP's r²SCAN+rVV10 gave after the learned potential's quench.", "known_error": "It was 4% from the measured density (root mean square) in 45 oxide glasses and dense films.", "g_per_cm3": 5.76}, "thermal_conductivity": {"method": "Calculated by the harmonic theory of Allen and Feldman, in r²SCAN+rVV10 without spin, by our plane-wave PAW DFT code. That relaxed the cell's atoms again at its volume, to 0.003 eV/Å, and found its force constants by perturbation theory, at 500 eV and Γ. They were interpolated to 4×4×4 wavevectors, with the long-ranged forces of the Born charges. A mode's diffusivity sums its couplings to the others by the heat flux, and we gave that sum's delta function a Gaussian's standard deviation of 0.95 meV, which is four spacings of the lower half of the modes. The modes have Bose–Einstein statistics, and the structure is frozen at every temperature. Anharmonicity, the long free paths of sound waves, any electrons' heat and a film's interfaces are left out.", "known_error": "It usually reads low, and it failed its check on films. For about 55 bulk oxide glasses at room temperature, it gave a median 0.8 of the measured value, and 0.65 to 1.1 for eight in ten. About a quarter of those were measured as diffusivities, which we multiplied by our own heat capacities. For 19 oxide and nitride films the median was 0.8 too, but that range was 0.5 to 1.6, and it predicted the changes between one laboratory's films no better than assuming none. In–Zn and In–Ga–Zn oxides read 0.45 to 0.75, and no oxide of Hf or Zr could be checked. Other temperatures are nearly unchecked, and the cold values can be much lower still, as Si₃N₄'s was at 100 K.", "at_300_k_w_per_m_k": 0.778, "along_x_y_and_z_at_300_k_w_per_m_k": [0.795, 0.806, 0.734], "by_temperature_w_per_m_k": {"100 K": 0.455, "150 K": 0.589, "200 K": 0.677, "250 K": 0.737, "300 K": 0.778, "400 K": 0.828, "500 K": 0.855, "600 K": 0.87}}, "dielectric_response": {"method": "Perturbation theory in r²SCAN+rVV10 by our DFT code, on a shifted 2×2×2 mesh, with the ions' part from the harmonic modes at Γ. One soft mode can dominate that part in a cell.", "known_error": "These weren't themselves checked against measurements. In 356 oxide cells both constants were a median 2% above those of a method in VASP, whose static constant erred by about 25% against measured oxides. That one was 1.6 to 1.8 times too high for five of nine films with much La or Zr, and only 0.4 to 0.6 of the four highest measured constants, those of Nb₂O₅, SrTa₂O₆, LaLuO₃ and a bismuth borate.", "electronic_dielectric_constant": 4.0, "static_dielectric_constant": 15.0, "mean_born_charges_e": {"Ga": 2.89, "In": 3.2, "O": -2.04, "Zn": 2.1}}, "run_times": ["r²SCAN+rVV10 relaxation, perturbation theory with a field and Allen–Feldman sums in our DFT code (103 atoms): 601 s on 16 vCPUs (AMD EPYC)."]}